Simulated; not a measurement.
{"formula": "C11H7BF9N3", "space_group": "P2_1", "property": "orbital make-up of the electronic states", "method": {"name": "r²SCAN+rVV10, with Löwdin's projections of the states", "program": "our DFT code", "known_error": "In our tests on 61 crystals, our DFT code and VASP agreed within 0.05 eV on a centre and 1 point on a share nine times in ten, but another choice of orbitals often changes a share by 10 to 60% of itself, and typically moves a centre by 0.1 eV, or by 0.3 for an early metal's d and 0.7 for a metal's p."}, "notes": ["Our DFT code projects the states on free atoms' orbitals, made orthogonal by Löwdin's method, and our own script averages over energy, so counts and shares are approximate.", "A shell's centre is the mean energy of the middle 80% of its filled states, over all its element's atoms, and its marks are the means around their 10% and 90% points. Its count includes its share of the bonds, so a formally empty shell has one too.", "Energies are from the valence-band top, and states are counted down to −12 eV. A shell may have gaps between its marks, so its centre is a mean and needn't be a level. Weight in a distant band can pull a mark far out, and the centre too.", "The shares of the highest filled and the lowest empty state are means over any states that are degenerate with them. Those within 0.3 eV can differ, since a flatter band nearby can outweigh that state.", "The rest of the states lies in shells that aren't named, such as most elements' outer s, or in no orbital, as between the atoms.", "The remaining notes are on the crystal's structure and ground state.", "In a crystal of molecules, the gap in r²SCAN+rVV10 was typically 35 to 45% narrower than by G₀W₀ in our tests."], "caution": "Some of these results are doubtful; see the notes after them.", "structure": {"cell": {"a": 8.043, "b": 7.603, "c": 10.55, "beta": 101.12}, "sites": [["C", "2a", -0.0027, 0, 0.2287], ["C", "2a", 0.0153, 0.6609, 0.8343], ["C", "2a", 0.0527, 0.3109, 0.2297], ["C", "2a", 0.08, 0.9896, 0.3561], ["C", "2a", 0.1325, 0.3007, 0.3579], ["C", "2a", 0.1479, 0.1399, 0.4218], ["C", "2a", 0.3069, 0.0676, 0.7452], ["C", "2a", 0.3462, 0.0158, 0.883], ["C", "2a", 0.4, 0.1913, 0.5869], ["C", "2a", 0.4161, 0.6787, 0.1811], ["C", "2a", 0.4595, 0.5455, 0.0819], ["H", "2a", 0.2781, 0.0993, 0.9401], ["H", "2a", 0.2982, 0.65, 0.2131], ["H", "2a", 0.3109, 0.8797, 0.8961], ["H", "2a", 0.4145, 0.8151, 0.1487], ["H", "2a", 0.3943, 0.4219, 0.0913], ["H", "2a", 0.421, 0.5926, -0.0166], ["H", "2a", 0.4743, 0.255, 0.5257], ["B", "2a", 0.503, 0.6334, 0.7243], ["N", "2a", 0.182, 0.0496, 0.6472], ["N", "2a", 0.2436, 0.1284, 0.5481], ["N", "2a", 0.4399, 0.1558, 0.7117], ["F", "2a", 0.0419, 0.4638, 0.1673], ["F", "2a", 0.0678, 0.3566, 0.8343], ["F", "2a", 0.0929, 0.6713, 0.9573], ["F", "2a", 0.1004, 0.8336, 0.4138], ["F", "2a", 0.1978, 0.4452, 0.4186], ["F", "2a", 0.346, 0.5969, 0.7557], ["F", "2a", 0.3709, 0.1309, 0.1637], ["F", "2a", 0.4588, 0.0063, 0.3624], ["F", "2a", 0.5005, 0.7997, 0.6654]], "relaxed_in": "r²SCAN+rVV10", "starting_structure": "a measured one from the Crystallography Open Database"}, "values": {"filled_shells": {"C 2p": {"electrons_per_atom": 2.5, "centre_eV": -5.36, "lower_mark_eV": -10.0, "upper_mark_eV": -0.8}, "H 1s": {"electrons_per_atom": 0.7, "centre_eV": -5.31, "lower_mark_eV": -10.0, "upper_mark_eV": -1.9}, "B 2p": {"electrons_per_atom": 0.8, "centre_eV": -5.94, "lower_mark_eV": -6.3, "upper_mark_eV": -5.1}, "N 2p": {"electrons_per_atom": 3.2, "centre_eV": -5.33, "lower_mark_eV": -10.4, "upper_mark_eV": -1.4}, "F 2p": {"electrons_per_atom": 5.4, "centre_eV": -4.86, "lower_mark_eV": -8.2, "upper_mark_eV": -2.3}}, "shares_within_0.3_eV_of_the_valence_band_top_percent": {"C 2p": 71, "F 2p": 22, "N 2p": 5, "H 1s": 1, "the rest": 2}, "shares_within_0.3_eV_of_the_conduction_band_bottom_percent": {"C 2p": 67, "N 2p": 23, "F 2p": 4, "H 1s": 2, "the rest": 4}, "shares_of_the_highest_filled_state_percent": {"C 2p": 70, "F 2p": 27, "N 2p": 1, "the rest": 2}, "shares_of_the_lowest_empty_state_percent": {"C 2p": 66, "N 2p": 24, "F 2p": 3, "H 1s": 2, "the rest": 5}}, "ground_state": {"method": "r²SCAN+rVV10", "program": "our DFT code", "energy_above_hull_meV_per_atom": 293, "magnetic_order": "none"}, "notes_on_the_results": {"notes": ["What a shell has below the lowest energy that is counted, as in the 2s bands of N, O and F, is left out, so its count can be short. That limit may run through a band here, so the marks and centres of N 2p may depend on it.", "The remaining notes are on the crystal's structure and ground state.", "Its volume ends 5% smaller than in the measured structure from which it began. The calculation leaves out thermal and zero-point expansion."]}, "run_times": {"this_property": ["Our DFT code, r²SCAN+rVV10 single point with density of states (62 atoms, 48 k-points, 336-point k-mesh for the density of states): 7.0 min on 16 vCPUs (Intel Xeon)."]}}